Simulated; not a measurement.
{"formula": "FePd2", "space_group": "I4/mmm", "property": "optical response and colour of a metal", "method": {"name": "r²SCAN", "program": "dft", "known_error": "In our tests on 21 metals, its reflectance near 633 nm missed the measured one by 4 percentage points in the median, but by 19 to 28 in copper, TiN and AuAl₂, and in an earlier test by 38 in VN."}, "notes": ["The spectrum is that of independent particles, without local fields or spin–orbit coupling. The free electrons' damping isn't calculated, but taken as 0.1 eV. The transitions between bands are smeared by 0.1 eV, and their lifetimes, which would smooth peaks and dips, are left out.", "A reflectance is a flat surface's at normal incidence, and the colour is that of its mirror reflection in daylight. They and ε are means over polarisations. The film is free-standing and has that mean ε, and the sunlight is AM1.5G. The sphere is far smaller than the wavelength, and a value for a range is a mean over photon energy. The dip is the lowest clear local minimum from 390 to 750 nm, and its place is only rough.", "These are the figures of the magnetic order that is given, and can change much with that order. The plasma energy and colour can be far off if the moments are false.", "The lowest plasmon is taken as the first energy at which ε₁ rises through zero with an ε₂ under 2, or under 5 if that zero is sharp.", "The remaining notes are on the crystal's structure and ground state.", "r²SCAN puts the magnetic metals Cr, Fe and Co too low in energy beside many of their compounds, so one that has been made can seem unstable, most of all where that element is among its competing phases.", "r²SCAN can give a metal moments that are too large, or that the real one lacks, and can choose the wrong order."], "caution": "The crystal's structure or ground state is in some doubt; see the notes after the results.", "structure": {"cell": {"a": 2.901, "c": 10.236}, "sites": [["Fe", "2a", 0, 0, 0], ["Pd", "4e", 0, 0, 0.3462]], "relaxed_in": "r²SCAN", "starting_structure": "a calculated one from the Alexandria database"}, "values": {"unscreened_plasma_energy_of_free_electrons_eV": 5.96, "least_unscreened_plasma_energy_over_polarisations_eV": 5.81, "polarisation_of_plasmon_and_onset": "none, as they are those of the mean ε", "lowest_plasmon_eV": null, "interband_onset_eV": null, "reflectance_percent": {"450 nm": 61, "550 nm": 61, "633 nm": 58, "650 nm": 58}, "permittivity_at_633_nm": {"ε1": -2.7, "ε2": 22}, "dip_in_reflectance": {"wavelength_nm": 700, "reflectance_percent": 57}, "interband_ε2": {"0.5 eV": 70, "0.75 eV": 45, "1 eV": 26, "1.25 eV": 21, "1.5 eV": 21, "2 eV": 22, "3 eV": 13, "5 eV": 5.2}, "plasmonic_quality_−ε1/ε2_at_633_nm": 0.12, "colour_CIELAB": {"L*": 82, "a*": -1, "b*": 0, "C*": 1}, "sunlight_absorbed_by_an_opaque_piece_percent": 34, "daylight_through_a_10_nm_film_percent": 19, "width_of_hyperbolic_range_eV": 0.0, "absorption_of_a_small_sphere_in_water_um2_per_um3": {"400 to 700 nm": 14, "700 to 1350 nm": 5.5}, "mean_interband_ε2_from_800_to_2500_nm": 33}, "ground_state": {"method": "r²SCAN", "program": "dft", "energy_above_hull_meV_per_atom": 5, "magnetic_order": "ferromagnetic"}, "notes_on_the_results": {"notes": ["The free electrons' plasma energy is 5.96 eV (6.0 across c and 5.8 along c). The mean ε₁ first rises through zero at 8.33 eV, but with an ε₂ of 2.0 that is too damped to count as a plasmon. With such a loss a zero counts only if its width is under a fifth of its energy, and this one's width is 3.25 eV. The mean ε has no plasmon up to 24 eV.", "The mean ε₂ of the transitions between bands is already over 1 at 0.3 eV, the lowest energy that is looked at, so no onset is given.", "At 633 nm, by axis, ε is −6.2 + 23i across c and 4.4 + 21i along c. Depending on the polarisation, it reflects 61% across c and 52% along c, a contrast of 10 points by the unrounded values.", "The absorption of a small sphere of it in water has no strong, clear peak between 0.5 and 5 eV, but rises to 102 μm² per μm³ by 5 eV. The sphere's plasmon needs ε₁ near −3.5 and a small ε₂.", "From 1.70 eV to 2.16 eV, ε₁ is negative for one polarisation and positive for another, and that is the widest of several such stretches. But to count as hyperbolic it has to be larger in size than ε₂ in both, and no such range is 0.05 eV wide. Within that stretch it comes nearest at 1.84 eV, where ε is −5.7 + 24i across c and 3.9 + 19i along c.", "The remaining notes are on the crystal's structure and ground state.", "The crystal's relaxation moved far from the starting structure.", "Started from a learned potential's guess instead, DFT relaxes the crystal into another form, with space group I4/mmm and 14.15 Å³ per atom, which is 7 meV per atom lower.", "The crystal lies 5 meV per atom above another structure of this formula, one from Alexandria in space group I4/mmm too, with much the same sites."]}, "run_times": {"this_property": ["r²SCAN single point with independent-particle optics (3 atoms, 6,400 k-points, 3,200-point k-mesh for the optics, 59 bands, k·p interpolation between the k-points, spin-polarised): 90 s on 4 vCPUs (AMD EPYC)."]}}